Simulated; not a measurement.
{"material": "amorphous SiO₂/largely crystalline HfO₂ with an oxide layer of 75% Ca and 25% Ti", "family": "dipole layers between amorphous silica and largely crystalline hafnia", "design": {"dopant": "Ti", "codopant": "Ca", "share": 75}, "added_cations_1e14_per_cm2": {"Ca": 5.44, "Ti": 1.81}, "method": "Learned potentials made this structure. NEP89 quenched the two films, and PET-MAD relaxed them, and then, with every mass set to 25 u, melted the middle of the stack at 5000 K, held it at 3200 K for 4.5 ps, cooled it to 1400 K in 9 ps and then to 100 K, and relaxed it. r²SCAN at 500 eV (PAW, Γ point, dipole correction) then relaxed it for up to 12 steps, towards 0.12 eV/Å. Atoms tagged 0 stayed where the potentials put them, and those tagged 2 moved as one body. The undoped stacks' and crystalline oxides' values were calculated beforehand in the DFT code, with the same PAW files. A threshold shift is the vacuum step of a blank, which is the same stack with a layer of HfO₂, less this stack's.", "check_against_measurements": "This method missed its check: for six elements, differences between mean shifts were 0.32 V off, where 0.25 was allowed and predicting no change gives 0.44. That supports a large change's direction, and not its size. The other quantities are unchecked. No measured shift was compared for Ca. Measured with Ti alone, in other stacks: about +0.25 V for 1 nm of its oxide (Maeng et al., Applied Physics Letters 96, 082905, 2010).", "limits": "There is no silicon channel, gate metal or fixed charge, and the layer was put at the interface by hand. The potentials have no explicit long-range electrostatics. PET-MAD's energies favour large dipoles more than r²SCAN's do, so it probably exaggerates differences between layers. The slab's free faces can set its gap. The melt's height is fixed by an assumed volume for each oxide, which the added thickness mostly repeats.", "note": "This is one small glass. Its step scatters from glass to glass by 0.6 to 1.2 V, depending on the layer, so only the mean of many is a prediction. A state's shares are as the DFT code divides it among the atoms, and another division would give other shares.", "zero_of_the_shifts": "The blank only adds HfO₂ to HfO₂, which should shift nothing, yet its vacuum step lies 0.26 ± 0.05 V from that of the stack with no layer, for an unknown cause. So the zero of these shifts is unsure by about that much, and those from the blank were mostly more negative than the measured ones.", "threshold_shift_of_all_cells_V": {"mean": -0.563, "standard_error": 0.072, "cells": 128, "mean_from_the_stack_with_no_layer": -0.298}, "r2SCAN": {"vacuum_step_hafnia_less_silica_eV": -0.77, "slab_gap_eV": 3.094, "highest_filled_state_shares": {"Si": 0.0, "O": 0.95, "Hf": 0.02, "Ca": 0.03, "Ti": 0.0}, "lowest_empty_state_shares": {"Si": 0.02, "O": 0.21, "Hf": 0.0, "Ca": 0.0, "Ti": 0.77}, "threshold_shift_V": -0.756, "largest_force_left_eV_per_angstrom": 0.062, "dopants": {"Ca": {"effective_coordination_number": 4.6, "oxygen_bond_angstrom": 2.355, "share_of_its_oxygens_on_Si": 0.35, "share_of_its_oxygens_on_Hf": 0.59}, "Ti": {"effective_coordination_number": 3.88, "oxygen_bond_angstrom": 1.825, "share_of_its_oxygens_on_Si": 0.56, "share_of_its_oxygens_on_Hf": 0.44}}, "Si_O_Si_bridges": 43, "oxygens_on_one_Si": 10, "O_O_bonds": 0}, "structure_from_the_learned_potentials": {"cell_angstrom": [10.5, 10.5, 29.0], "elements": "Si Si O O Si O Si O Si Si O O O O O O Si O O Si O O Si O O O O O Si O O O O Si O O Si Si O O Si O Si Si O O Si Si O O O O O O Si O O O O O O O Si O O Si O Si Si O O Si O O O Hf Hf O Hf Hf O Hf Hf O O O O O O Hf O O O O O O O O O Hf Hf O O O Hf Hf O O O Hf O O O O Hf O Hf O O Hf Hf O Hf Hf Hf Hf O O O O O Hf O Hf O O O O O Hf O O O Hf O Ca O Ti Ti O O O Ca Ca Ca Ca O O Ca O O O", "tags": "101011110001111000100001101100000001100111100011101010011100011000010001112212221112122122111221222121121112122221211122121121211122221121211122111111111111111111", "positions_angstrom": [[0.861, 3.889, 12.133], [3.743, 7.962, 6.339], [7.394, 8.836, 12.006], [6.683, 7.696, 8.234], [9.366, 5.857, 11.917], [1.243, 7.802, 9.671], [6.029, 8.301, 11.312], [2.719, 5.625, 9.407], [7.82, 4.75, 7.392], [2.595, 2.684, 7.669], [5.491, 1.182, 6.506], [3.897, 0.8, 13.789], [4.38, 5.476, 12.73], [8.627, 2.584, 15.57], [5.811, 9.459, 10.236], [7.615, 5.301, 8.911], [2.109, 6.927, 8.649], [10.08, 1.79, 8.505], [6.234, 6.846, 10.641], [6.416, 6.373, 9.119], [4.412, 10.348, 8.468], [3.906, 3.559, 7.988], [4.159, 0.345, 6.931], [9.238, 0.338, 12.744], [4.942, 8.069, 12.496], [9.396, 4.462, 7.229], [5.005, 2.971, 12.833], [4.717, 1.036, 11.112], [6.806, 7.455, 6.622], [1.114, 6.364, 7.517], [6.284, 1.548, 9.002], [2.072, 2.208, 9.105], [2.573, 7.153, 5.487], [4.028, 4.717, 9.109], [5.128, 5.672, 8.456], [0.35, 3.391, 10.653], [10.115, 7.953, 9.774], [6.64, 1.864, 7.437], [7.368, 5.939, 6.367], [2.496, 3.652, 12.285], [0.052, 10.229, 11.864], [0.461, 5.459, 12.258], [7.911, 7.052, 14.31], [9.496, 8.738, 6.694], [3.752, 9.564, 6.039], [1.523, 3.654, 6.995], [4.967, 1.324, 12.723], [0.602, 2.056, 9.761], [4.469, 4.064, 10.508], [0.493, 5.216, 5.299], [8.485, 4.551, 12.085], [6.892, 3.44, 7.159], [1.155, 9.872, 12.952], [9.544, 8.254, 8.256], [1.056, 6.641, 5.925], [9.438, 6.654, 10.467], [9.917, 9.161, 10.827], [0.235, 3.041, 13.374], [3.296, 7.754, 7.904], [2.926, 1.389, 6.778], [8.011, 1.134, 7.039], [0.61, 0.893, 10.872], [4.067, 4.067, 12.067], [10.473, 7.84, 5.742], [5.292, 7.533, 6.007], [9.605, 1.288, 7.011], [10.063, 10.273, 6.629], [5.306, 0.405, 9.716], [0.107, 3.94, 6.291], [7.954, 8.522, 6.152], [10.096, 2.412, 5.903], [4.881, 6.787, 13.564], [3.207, 1.259, 18.363], [8.528, 5.896, 19.781], [1.896, 4.123, 21.884], [8.616, 0.622, 23.266], [7.549, 2.341, 17.165], [4.614, 7.628, 21.69], [3.369, 0.624, 23.275], [6.03, 2.373, 22.165], [5.859, 7.652, 18.083], [1.882, 9.391, 18.143], [1.602, 2.376, 17.976], [9.867, 4.126, 21.679], [0.54, 2.373, 19.988], [9.866, 0.625, 21.683], [4.665, 2.377, 23.642], [5.862, 9.353, 20.057], [4.615, 0.628, 21.688], [0.783, 5.874, 22.165], [0.934, 5.997, 16.356], [5.752, 2.472, 16.345], [0.553, 0.586, 18.011], [9.864, 7.625, 21.68], [1.895, 7.626, 21.885], [8.621, 6.234, 15.529], [9.913, 2.376, 23.64], [7.473, 9.375, 23.689], [7.472, 5.87, 23.694], [7.12, 9.316, 18.35], [6.03, 9.374, 22.167], [0.318, 4.052, 17.988], [5.408, 2.44, 19.945], [2.222, 2.374, 23.701], [9.676, 7.684, 19.64], [9.654, 0.624, 19.488], [3.293, 5.902, 19.867], [2.224, 9.375, 23.7], [0.54, 9.375, 20.037], [3.368, 7.624, 23.277], [7.145, 0.624, 21.874], [4.615, 4.131, 21.69], [1.895, 0.624, 21.887], [3.334, 9.425, 19.586], [0.782, 2.374, 22.169], [8.427, 7.632, 17.842], [7.086, 5.963, 18.335], [5.864, 5.882, 20.048], [9.914, 9.37, 23.64], [8.619, 7.62, 23.266], [9.514, 4.037, 19.527], [7.472, 2.372, 23.688], [4.648, 0.56, 19.54], [4.374, 7.631, 19.505], [0.781, 9.373, 22.168], [1.771, 5.862, 18.35], [7.145, 4.124, 21.875], [2.5, 9.819, 16.326], [8.263, 0.424, 17.758], [10.467, 8.473, 15.403], [7.142, 7.622, 21.882], [3.368, 4.124, 23.276], [9.914, 5.871, 23.637], [8.618, 4.121, 23.264], [0.553, 5.916, 19.968], [1.907, 2.595, 16.014], [4.665, 5.875, 23.651], [8.503, 9.373, 19.828], [2.222, 5.875, 23.696], [4.534, 4.303, 19.521], [0.472, 7.787, 18.082], [8.496, 2.316, 19.406], [4.667, 9.376, 23.646], [6.028, 5.872, 22.173], [8.098, 4.249, 17.844], [2.072, 8.397, 14.6], [2.946, 7.502, 18.004], [10.02, 7.239, 16.436], [7.734, 9.93, 13.314], [5.642, 0.105, 17.855], [5.454, 4.841, 17.819], [6.422, 6.451, 14.037], [4.248, 4.131, 16.129], [10.374, 4.06, 15.632], [1.688, 1.338, 14.083], [8.377, 2.71, 13.255], [6.495, 0.822, 13.181], [8.924, 6.963, 13.046], [4.301, 0.674, 16.15], [7.698, 8.674, 14.655], [3.865, 7.032, 14.739], [2.942, 4.056, 18.187]]}, "structure_after_r2SCAN": {"cell_angstrom": [10.5, 10.5, 29.0], "elements": "Si Si O O Si O Si O Si Si O O O O O O Si O O Si O O Si O O O O O Si O O O O Si O O Si Si O O Si O Si Si O O Si Si O O O O O O Si O O O O O O O Si O O Si O Si Si O O Si O O O Hf Hf O Hf Hf O Hf Hf O O O O O O Hf O O O O O O O O O Hf Hf O O O Hf Hf O O O Hf O O O O Hf O Hf O O Hf Hf O Hf Hf Hf Hf O O O O O Hf O Hf O O O O O Hf O O O Hf O Ca O Ti Ti O O O Ca Ca Ca Ca O O Ca O O O", "tags": "101011110001111000100001101100000001100111100011101010011100011000010001112212221112122122111221222121121112122221211122121121211122221121211122111111111111111111", "positions_angstrom": [[0.868, 3.962, 12.023], [3.743, 7.962, 6.339], [7.48, 8.814, 11.93], [6.683, 7.696, 8.234], [9.356, 5.97, 11.951], [1.249, 7.804, 9.672], [6.082, 8.35, 11.26], [2.719, 5.623, 9.407], [7.82, 4.75, 7.392], [2.595, 2.684, 7.669], [5.491, 1.182, 6.506], [3.84, 0.905, 13.643], [4.409, 5.553, 12.693], [8.746, 3.234, 15.348], [5.88, 9.528, 10.217], [7.615, 5.301, 8.911], [2.109, 6.927, 8.649], [10.08, 1.79, 8.505], [6.222, 6.873, 10.629], [6.416, 6.373, 9.119], [4.412, 10.348, 8.468], [3.906, 3.559, 7.988], [4.159, 0.345, 6.931], [9.28, 0.4, 12.709], [4.954, 8.18, 12.423], [9.396, 4.462, 7.229], [4.997, 3.042, 12.76], [4.636, 1.089, 11.018], [6.806, 7.455, 6.622], [1.114, 6.364, 7.517], [6.284, 1.548, 9.002], [2.072, 2.208, 9.105], [2.573, 7.153, 5.487], [4.028, 4.717, 9.109], [5.128, 5.672, 8.456], [0.347, 3.55, 10.518], [10.13, 8.025, 9.774], [6.64, 1.864, 7.437], [7.368, 5.939, 6.367], [2.501, 3.822, 12.131], [0.104, 10.323, 11.821], [0.434, 5.522, 12.289], [7.843, 7.272, 14.3], [9.496, 8.738, 6.694], [3.752, 9.564, 6.039], [1.523, 3.654, 6.995], [4.916, 1.406, 12.603], [0.591, 2.145, 9.736], [4.554, 4.103, 10.48], [0.493, 5.216, 5.299], [8.429, 4.702, 12.048], [6.892, 3.44, 7.159], [1.257, 9.928, 12.821], [9.544, 8.254, 8.256], [1.056, 6.641, 5.925], [9.413, 6.786, 10.527], [9.963, 9.298, 10.74], [0.244, 3.072, 13.211], [3.296, 7.754, 7.904], [2.926, 1.389, 6.778], [8.011, 1.134, 7.039], [0.582, 1.058, 10.894], [4.08, 4.148, 12.012], [10.473, 7.84, 5.742], [5.292, 7.533, 6.007], [9.605, 1.288, 7.011], [10.063, 10.273, 6.629], [5.296, 0.43, 9.692], [0.107, 3.94, 6.291], [7.954, 8.522, 6.152], [10.096, 2.412, 5.903], [4.894, 6.901, 13.46], [3.321, 1.882, 17.956], [8.75, 6.645, 19.242], [2.112, 4.882, 21.435], [8.832, 1.381, 22.817], [7.582, 2.982, 16.871], [4.83, 8.387, 21.241], [3.585, 1.383, 22.826], [6.246, 3.133, 21.716], [6.047, 8.42, 17.612], [2.047, 10.142, 17.811], [1.763, 3.114, 17.607], [10.083, 4.885, 21.23], [0.744, 3.129, 19.549], [10.082, 1.384, 21.234], [4.881, 3.136, 23.193], [6.054, 10.112, 19.618], [4.831, 1.387, 21.238], [0.999, 6.633, 21.716], [1.056, 6.743, 15.876], [5.857, 3.165, 15.914], [0.709, 1.327, 17.57], [10.08, 8.384, 21.231], [2.111, 8.385, 21.436], [8.471, 6.704, 15.687], [10.129, 3.136, 23.191], [7.689, 10.134, 23.24], [7.689, 6.629, 23.245], [7.312, 10.06, 17.966], [6.246, 10.133, 21.718], [0.447, 4.792, 17.542], [5.595, 3.191, 19.453], [2.438, 3.133, 23.252], [9.857, 8.42, 19.216], [9.831, 1.341, 19.071], [3.491, 6.639, 19.402], [2.44, 10.134, 23.251], [0.754, 10.124, 19.587], [3.584, 8.383, 22.828], [7.361, 1.383, 21.425], [4.831, 4.891, 21.241], [2.111, 1.383, 21.438], [3.557, 10.133, 19.179], [0.998, 3.133, 21.72], [8.618, 8.466, 17.47], [7.308, 6.69, 17.764], [6.083, 6.637, 19.574], [10.13, 10.129, 23.191], [8.835, 8.38, 22.817], [9.655, 4.734, 19.108], [7.688, 3.131, 23.24], [4.832, 1.301, 19.117], [4.591, 8.351, 19.046], [0.997, 10.132, 21.719], [1.967, 6.586, 17.936], [7.361, 4.883, 21.426], [2.506, 10.46, 15.915], [8.47, 1.126, 17.366], [10.408, 9.117, 15.041], [7.358, 8.381, 21.433], [3.584, 4.883, 22.827], [10.13, 6.63, 23.188], [8.834, 4.88, 22.816], [0.772, 6.678, 19.539], [2.064, 3.218, 15.642], [4.881, 6.634, 23.202], [8.695, 10.114, 19.457], [2.438, 6.634, 23.247], [4.77, 5.072, 19.055], [0.651, 8.501, 17.648], [8.671, 2.98, 19.13], [4.883, 10.136, 23.197], [6.244, 6.631, 21.724], [8.116, 4.821, 17.62], [2.189, 8.615, 14.556], [3.111, 8.247, 17.567], [10.089, 7.902, 16.127], [7.728, 10.051, 13.159], [5.871, 0.922, 17.437], [5.597, 5.643, 17.324], [6.423, 6.572, 13.96], [4.351, 4.841, 15.687], [10.589, 4.612, 15.181], [1.562, 1.341, 14.234], [8.382, 2.862, 13.171], [6.466, 0.899, 13.004], [8.988, 7.016, 13.178], [4.37, 1.408, 15.828], [7.575, 8.89, 14.553], [3.903, 7.08, 14.672], [3.113, 4.753, 17.793]]}, "run_times": ["melt and quench of 2 cells with the learned potential PET-MAD, 64 runs (162 atoms): 3,599 to 6,695 s each on 4 vCPUs (AMD EPYC, Intel Xeon).", "r²SCAN relaxation, 128 runs (162 atoms): 122 to 796 s each on 16 vCPUs (AMD EPYC, Intel Xeon).", "HSE06 single point, 4 runs (162 atoms): 448 to 781 s each on 16 vCPUs (AMD EPYC, Intel Xeon)."]}